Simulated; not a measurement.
{"formula": "NaBS2O8", "space_group": "P2/c", "property": "spin–orbit splittings at the band edges", "method": {"name": "r²SCAN with spin–orbit coupling", "program": "dft", "known_error": "In our tests on 11 semiconductors with no atom heavier than tellurium, r²SCAN's split-off energies were typically 5% under the measured ones (in Carrier and Wei, arXiv:cond-mat/0403409), while its gaps are usually too narrow, and its spin splittings have had only one test against measurement (Sakano et al., arXiv:1205.3005)."}, "notes": ["The bands, and so the gap, were made self-consistent with spin–orbit coupling, with no atom moved.", "The crystal has an inversion, which with time reversal keeps every level twofold, so no band's spins are split.", "The remaining notes are on the crystal's structure and ground state.", "The gap in r²SCAN is typically 20 to 30% too narrow, by our tests."], "values": {"r²SCAN_gap_without_the_coupling_eV": 7.02, "r²SCAN_gap_with_the_coupling_eV": 7.02, "valence_top_at": "Γ", "conduction_bottom_at": "Γ", "valence_spin_splitting_meV": 0, "valence_spin_splitting_coefficient_α_eV_Å": 0, "conduction_spin_splitting_meV": 0, "conduction_spin_splitting_coefficient_α_eV_Å": 0}, "structure": {"cell": {"a": 5.513, "b": 7.535, "c": 7.77, "beta": 108.78}, "sites": [["Na", "2e", 0, 0.066, 0.25], ["B", "2f", 0.5, 0.5457, 0.25], ["S", "4g", 0.3685, 0.2746, 0.0051], ["O", "4g", 0.1628, 0.1535, 0.9927], ["O", "4g", 0.3224, 0.4422, 0.1038], ["O", "4g", 0.3257, 0.3406, 0.8111], ["O", "4g", 0.3747, 0.2121, 0.4131]], "relaxed_in": "r²SCAN", "starting_structure": "a calculated one from the Materials Project"}, "ground_state": {"method": "r²SCAN", "program": "dft", "energy_above_hull_meV_per_atom": 0, "magnetic_order": "none"}, "notes_on_the_results": {"notes": ["Without the coupling, neither edge is a threefold level that lies clear of the other bands, so no split-off energy is given."]}, "run_times": {"this_property": ["r²SCAN+SOC single point with band energies (24 atoms, 36 k-points, with a search for the band edges over many further k-points): 16 s on 16 vCPUs (AMD EPYC)."]}}